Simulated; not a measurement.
{"formula": "Ca6Si2O", "space_group": "P2_1/c", "property": "band gap", "method": {"name": "HSE06, without phonons or spin–orbit coupling, but for the values that name the coupling", "program": "dft"}, "notes": ["Coordinates of k are in the reciprocal axes of the conventional cell."], "values": {"band_gap_eV": 0.77, "gap_type": "indirect", "valence_top_at": "zone-boundary point k = (0.5, 0, 0)", "conduction_bottom_at": "Γ", "least_direct_gap_eV": 1.15, "least_direct_gap_at": "zone-boundary point k = (0.5, 0, 0)", "band_gap_with_spin_orbit_eV": 0.77}, "structure": {"cell": {"a": 6.769, "b": 6.882, "c": 11.75, "beta": 125.12}, "sites": [["Ca", "4e", 0.1768, 0.0134, 0.2445], ["Ca", "4e", 0.238, 0.7159, 0.0353], ["Ca", "4e", 0.3201, 0.2035, 0.0363], ["Si", "4e", 0.2598, 0.0408, 0.7503], ["O", "2a", 0, 0, 0]], "relaxed_in": "r²SCAN", "starting_structure": "a calculated one from the Alexandria database"}, "ground_state": {"method": "r²SCAN", "program": "dft", "energy_above_hull_meV_per_atom": 67, "band_gap_eV": 0.48, "magnetic_order": "none"}, "notes_on_the_results": {"notes": ["Spin–orbit coupling doesn't change the gap in r²SCAN on this structure, and so is taken not to change HSE06's."], "on_the_method": {"known_error": "In our tests on 27 semiconductors to which it gave under 1 eV, HSE06 missed the measured gap by 0.2 eV on average."}}, "run_times": {"this_property": ["HSE06 single point with band energies (18 atoms, 36 k-points, bands at 6 k-points): 30 s on 32 vCPUs (AMD EPYC).", "r²SCAN+SOC single point with band energies (18 atoms, 36 k-points, with a search for the band edges over many further k-points): 26 s on 16 vCPUs (AMD EPYC).", "Together these used 23 vCPU-minutes.", "Of these, the runs added for a study of the band edges with spin–orbit coupling (methods run: r²SCAN+SOC) used 6.9 vCPU-minutes.", "A calculation may also rest on runs that weren't added for it."]}}